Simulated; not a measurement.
{"formula": "Rb2MoSe3", "space_group": "C2/m", "property": "orbital make-up of the electronic states", "method": {"name": "r²SCAN+rVV10, with Löwdin's projections of the states", "program": "our DFT code", "known_error": "In our tests on 61 crystals, our DFT code and VASP agreed within 0.05 eV on a centre and 1 point on a share nine times in ten, but another choice of orbitals often changes a share by 10 to 60% of itself, and typically moves a centre by 0.1 eV, or by 0.3 for an early metal's d and 0.7 for a metal's p."}, "notes": ["Our DFT code projects the states on free atoms' orbitals, made orthogonal by Löwdin's method, and our own script averages over energy, so counts and shares are approximate.", "A shell's centre is the mean energy of the middle 80% of its filled states, over all its element's atoms, and its marks are the means around their 10% and 90% points. Its count includes its share of the bonds, so a formally empty shell has one too.", "Energies are from the valence-band top, and states are counted down to −17 eV. A shell may have gaps between its marks, so its centre is a mean and needn't be a level. Weight in a distant band can pull a mark far out, and the centre too.", "The shares of the highest filled and the lowest empty state are means over any states that are degenerate with them. Those within 0.3 eV can differ, since a flatter band nearby can outweigh that state.", "The rest of the states lies in shells that aren't named, such as most elements' outer s, or in no orbital, as between the atoms. Most metals' empty p shells aren't projected on, so their neighbours' counts and shares take in part of that weight.", "These states are calculated without spin–orbit coupling, which would split Rb 4p and Se 4p.", "The remaining notes are on the crystal's structure and ground state.", "Without a U, the gap in r²SCAN+rVV10 of a compound with moments on an open d shell can be several times too narrow.", "r²SCAN+rVV10 can choose the wrong magnetic order, or give one to a crystal that really has none."], "values": {"filled_shells": {"Rb 4p": {"electrons_per_atom": 6.0, "centre_eV": -11.8, "lower_mark_eV": -12.0, "upper_mark_eV": -11.6}, "Mo 4d": {"electrons_per_atom": 5.1, "centre_eV": -3.32, "lower_mark_eV": null, "upper_mark_eV": -0.7}, "Se 4p": {"electrons_per_atom": 4.7, "centre_eV": -3.12, "lower_mark_eV": -4.6, "upper_mark_eV": -1.8}}, "shares_within_0.3_eV_of_the_valence_band_top_percent": {"Mo 4d": 53, "Se 4p": 42, "the rest": 6}, "shares_within_0.3_eV_of_the_conduction_band_bottom_percent": {"Mo 4d": 59, "Se 4p": 31, "the rest": 10}, "shares_of_the_highest_filled_state_percent": {"Mo 4d": 50, "Se 4p": 46, "the rest": 3}, "shares_of_the_lowest_empty_state_percent": {"Mo 4d": 46, "Se 4p": 35, "the rest": 19}}, "structure": {"cell": {"a": 13.753, "b": 7.239, "c": 9.952, "beta": 124.51}, "sites": [["Rb", "4i", 0.087, 0, 0.3665], ["Rb", "4i", 0.2996, 0, 0.1839], ["Mo", "4i", 0.3938, 0, 0.8356], ["Se", "4g", 0, 0.231, 0], ["Se", "4i", 0.2001, 0, 0.7746], ["Se", "4i", 0.391, 0, 0.5957]], "relaxed_in": "r²SCAN+rVV10", "starting_structure": "a calculated one from the Open Quantum Materials Database"}, "ground_state": {"method": "r²SCAN+rVV10", "program": "our DFT code", "energy_above_hull_meV_per_atom": 42, "magnetic_order": "antiferromagnetic"}, "notes_on_the_results": {"notes": ["Part of Mo 4d lies far down, among the s bands, which pull its lower mark down to −6.6 eV, so that isn't given as a value.", "The highest energy at which Rb 4p holds most of the states is −11.54 eV, and the next band begins 6.10 eV above that."]}, "run_times": {"this_property": ["Our DFT code, r²SCAN+rVV10 single point with density of states (12 atoms, 5×5×5 k-mesh, 9×9×9 k-mesh for the density of states, spin-polarised): 7.0 min on 16 vCPUs (Intel Xeon)."]}}